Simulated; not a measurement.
{"formula": "TiPd", "space_group": "Pmma", "property": "relaxed structure and ground state", "method": {"name": "PBE+D3", "program": "dft", "in_general": "The crystal is relaxed with density functional theory in a plane-wave PAW code, using PBE+D3, with spin. That is PBE, a GGA functional, with the D3(BJ) correction for dispersion forces. DFT starts from a learned potential's guess (PET-MAD or PET-OMat) where that lies near the starting structure, and from the starting structure too where the guess goes far. A few collinear magnetic orders are tried wherever a moment survives, and the relaxation keeps the starting symmetry unless such an order lowers it. All this is at 0 K, for perfectly ordered crystals, without zero-point energy, spin–orbit coupling or a Hubbard U."}, "values": {"volume_Å3_per_atom": 15.06, "density_g_per_cm3": 8.5, "formation_energy_eV_per_atom": -0.556, "band_gap_eV": 0.0, "magnetic_order": "none"}, "structure": {"cell": {"a": 4.531, "b": 2.755, "c": 4.827}, "sites": [["Ti", "2e", 0.25, 0, 0.1997], ["Pd", "2f", 0.25, 0.5, 0.6876]], "relaxed_in": "PBE+D3", "starting_structure": "a calculated one from the Materials Project", "before_relaxation": {"space_group": "Pmma", "cell": {"a": 4.57, "b": 2.775, "c": 4.876}, "sites": [["Ti", "2e", 0.25, 0, 0.2025], ["Pd", "2f", 0.25, 0.5, 0.6866]]}}, "notes_on_the_results": {"notes": ["Relaxed TiPd: space group Pmma, 4 atoms in the primitive cell, 15.06 Å³ per atom, 8.50 g/cm³", "Neighbours: Ti has 8 Pd (4 at 2.71, 2 at 2.73 and 2 at 2.83 Å) and 4 Ti (2 at 2.75 and 2 at 2.97 Å) [anticuboctahedron]. Pd has 8 Ti (4 at 2.71, 2 at 2.73 and 2 at 2.83 Å) and 4 Pd (2 at 2.75 and 2 at 2.90 Å) [anticuboctahedron].", "Formation energy: −0.556 eV per atom, from ω-Ti (space group P6/mmm; PBE+D3 puts this form 15 meV per atom lower than hcp Ti) and fcc Pd (space group Fm-3m).", "Magnetism: no moments. No lower state came from starting with parallel or opposed spins.", "Band gap (PBE+D3): none, so it is a metal. The density of states at the Fermi level, averaged over about 0.1 eV, is 1.15 per eV per atom."]}, "run_times": {"this_calculation": ["PBE+D3 single point, 17 runs: from 4 s (4 atoms, 540 k-points, light settings) to 21 s (4 atoms, 540 k-points, spin-polarised, light settings) on 4 vCPUs, summing to 2.8 min.", "PBE+D3 relaxation (4 atoms, 600 k-points, 6 steps): 11 s on 4 vCPUs (Intel Xeon).", "PBE+D3 relaxation (4 atoms, 3,400 k-points, 5 steps): 10 s on 16 vCPUs (AMD EPYC).", "PBE+D3 single point with band energies (4 atoms, 672 k-points, bands at 576 k-points): 20 s on 4 vCPUs (Intel Xeon).", "s-dftd3, D3 dispersion energies at several volumes (4 atoms): 1 s on 4 vCPUs (AMD EPYC).", "Together these used 16 vCPU-minutes."]}}